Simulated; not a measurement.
{"formula": "BaYFeO4", "space_group": "Pnma", "property": "phonon spectrum", "method": {"name": "harmonic phonons by finite displacements in r²SCAN+U", "program": "The DFT code for the forces and phonopy 4.13 for the interpolation, with our own scripts for the force constants and sums", "known_error": "In our tests of r²SCAN on magnetic insulators, mostly with a U, the highest optical frequency at Γ, without any longitudinal shift, was typically 1% from the measured one and at worst 35% (17 crystals), and the entropy, which lacks the spins' part, up to 22% too low (4)."}, "notes": ["The force constants are from frozen waves at 8 distinct wavevectors, on a superlattice that is at least 11 Å across.", "The LO–TO splitting is from Born charges and ε∞ found by perturbation theory with PBEsol+U, on the crystal as relaxed in PBEsol+U, with a U of 3.5 eV on Fe, so the longitudinal modes and the highest frequency are less sure than the rest.", "The optical frequencies at Γ are without the shift of the longitudinal modes.", "The sums over the modes are given whether or not the crystal survives to each temperature, and leave out anharmonicity, thermal expansion and the spins' part.", "The forces are those of its calculated ferrimagnetic order at 0 K.", "An instability between the calculated wavevectors could be missed, as could a weak one to a uniform strain.", "The Debye temperature is that of a Debye spectrum with the same mean frequency, and can lie far from the usual one, which rests on the sound waves.", "The dispersion's lines are in the reciprocal axes of the conventional cell, and run from Γ up to the wave that doubles the primitive cell. A point with * is interpolated, which is least sure for the lowest branches, and can make a real mode imaginary. At ζ = 0 the longitudinal modes have their shift for that direction. Only the lowest and the highest modes are listed, and … stands for the rest.", "Wavevectors q are in the reciprocal axes of the conventional cell.", "The remaining notes are on the crystal's structure and ground state.", "In our tests on oxides, the gap in r²SCAN with a U missed measured ones by 0.5 eV on average, and was about as often too wide as too narrow.", "r²SCAN+U can choose the wrong magnetic order, or give one to a crystal that really has none."], "values": {"has_imaginary_modes": false, "highest_frequency_cm-1": 710, "optical_frequencies_at_gamma_cm-1": [69, 70, 72, 73, 78, 79, 86, 86, 86, 88, 89, 90, 90, 93, 94, 96, 96, 98, 105, 106, 111, 116, 117, 120, 121, 127, 130, 132, 133, 143, 147, 149, 154, 155, 157, 161, 161, 162, 164, 165, 170, 173, 174, 179, 180, 185, 190, 191, 192, 197, 199, 200, 200, 204, 204, 206, 207, 211, 218, 220, 223, 224, 225, 229, 230, 231, 232, 234, 237, 239, 244, 248, 248, 252, 252, 254, 255, 263, 265, 267, 267, 275, 282, 282, 283, 285, 285, 290, 296, 297, 300, 300, 301, 303, 305, 306, 306, 308, 312, 314, 321, 322, 324, 324, 325, 326, 339, 340, 340, 341, 344, 346, 349, 355, 362, 367, 368, 370, 374, 376, 380, 380, 384, 388, 390, 396, 400, 406, 408, 418, 422, 434, 445, 448, 449, 451, 455, 457, 459, 461, 468, 468, 480, 482, 482, 484, 493, 494, 495, 538, 543, 543, 546, 577, 583, 588, 597, 600, 630, 635, 636, 693, 696, 701, 703], "highest_longitudinal_frequency_at_gamma_cm-1": 710, "frequencies_at_zone_boundary_cm-1": {"q = (1/2, 0, 0)": [39, 39, 40, 40, 72, 72, 77, 77, 82, 82, 85, 85, 90, 90, 91, 91, 94, 94, 99, 99, 104, 104, 111, 111, 112, 112, 114, 114, 122, 122, 138, 138, 148, 148, 151, 151, 154, 154, 156, 156, 157, 157, 168, 168, 178, 178, 183, 183, 193, 193, 194, 194, 197, 197, 198, 198, 205, 205, 208, 208, 216, 216, 225, 225, 226, 226, 228, 228, 236, 236, 240, 240, 242, 242, 246, 246, 250, 250, 255, 255, 258, 258, 263, 263, 278, 278, 278, 278, 291, 291, 294, 294, 299, 299, 303, 303, 306, 306, 310, 310, 311, 311, 321, 321, 323, 323, 330, 330, 336, 336, 337, 337, 348, 348, 355, 355, 357, 357, 366, 366, 377, 377, 379, 379, 388, 388, 390, 390, 404, 404, 412, 412, 428, 428, 447, 447, 448, 448, 456, 456, 462, 462, 468, 468, 471, 471, 482, 482, 493, 493, 505, 505, 541, 541, 545, 545, 582, 582, 598, 598, 625, 625, 639, 639, 694, 694, 707, 707], "q = (0, 0, 1/2)": [48, 48, 50, 50, 78, 78, 78, 78, 82, 82, 83, 83, 84, 84, 90, 90, 94, 94, 101, 101, 107, 107, 112, 112, 116, 116, 122, 122, 126, 126, 135, 135, 138, 138, 155, 155, 158, 158, 159, 159, 167, 167, 168, 168, 170, 170, 177, 177, 181, 181, 190, 190, 193, 193, 204, 204, 206, 206, 211, 211, 213, 213, 214, 214, 221, 221, 229, 229, 231, 231, 232, 232, 240, 240, 249, 249, 253, 253, 263, 263, 269, 269, 276, 276, 277, 277, 278, 278, 284, 284, 292, 292, 296, 296, 302, 302, 308, 308, 312, 312, 315, 315, 321, 321, 327, 327, 328, 328, 334, 334, 336, 336, 344, 344, 348, 348, 360, 360, 363, 363, 381, 381, 382, 382, 387, 387, 398, 398, 406, 406, 410, 410, 430, 430, 439, 439, 448, 448, 455, 455, 460, 460, 469, 469, 475, 475, 480, 480, 495, 495, 502, 502, 541, 541, 565, 565, 583, 583, 591, 591, 624, 624, 633, 633, 694, 694, 707, 707], "q = (1/2, 0, 1/2)": [56, 56, 63, 63, 63, 63, 66, 66, 86, 86, 87, 87, 93, 93, 94, 94, 98, 98, 99, 99, 105, 105, 112, 112, 115, 115, 115, 115, 133, 133, 135, 135, 138, 138, 153, 153, 155, 155, 158, 158, 164, 164, 165, 165, 168, 168, 182, 182, 186, 186, 187, 187, 187, 187, 202, 202, 208, 208, 212, 212, 213, 213, 214, 214, 230, 230, 230, 230, 232, 232, 232, 232, 245, 245, 250, 250, 254, 254, 256, 256, 256, 256, 272, 272, 280, 280, 281, 281, 294, 294, 295, 295, 297, 297, 298, 298, 306, 306, 307, 307, 320, 320, 320, 320, 324, 324, 326, 326, 333, 333, 337, 337, 350, 350, 353, 353, 353, 353, 357, 357, 382, 382, 385, 385, 385, 385, 402, 402, 405, 405, 409, 409, 432, 432, 433, 433, 447, 447, 456, 456, 462, 462, 467, 467, 476, 476, 479, 479, 495, 495, 506, 506, 541, 541, 564, 564, 575, 575, 594, 594, 629, 629, 631, 631, 694, 694, 706, 706], "q = (0, 1/2, 0)": [72, 72, 75, 75, 83, 83, 83, 83, 86, 86, 89, 89, 90, 90, 99, 99, 100, 100, 102, 102, 108, 108, 113, 113, 119, 119, 125, 125, 133, 133, 137, 137, 152, 152, 153, 153, 158, 158, 163, 163, 172, 172, 178, 178, 188, 188, 188, 188, 197, 197, 197, 197, 209, 209, 210, 210, 218, 218, 220, 220, 227, 227, 230, 230, 235, 235, 238, 238, 242, 242, 244, 244, 255, 255, 256, 256, 261, 261, 272, 272, 273, 273, 276, 276, 284, 284, 284, 284, 292, 292, 296, 296, 298, 298, 308, 308, 311, 311, 320, 320, 321, 321, 330, 330, 334, 334, 335, 335, 347, 347, 352, 352, 353, 353, 358, 358, 367, 367, 378, 378, 379, 379, 388, 388, 396, 396, 403, 403, 411, 411, 417, 417, 428, 428, 431, 431, 447, 447, 447, 447, 465, 465, 467, 467, 471, 471, 496, 496, 519, 519, 534, 534, 539, 539, 543, 543, 566, 566, 577, 577, 602, 602, 623, 623, 689, 689, 694, 694], "q = (0, 1/2, 1/2)": [74, 74, 81, 81, 83, 83, 83, 83, 88, 88, 88, 88, 94, 94, 99, 99, 102, 102, 104, 104, 110, 110, 110, 110, 121, 121, 126, 126, 128, 128, 140, 140, 148, 148, 148, 148, 155, 155, 163, 163, 170, 170, 182, 182, 189, 189, 190, 190, 199, 199, 201, 201, 203, 203, 210, 210, 218, 218, 220, 220, 228, 228, 233, 233, 237, 237, 239, 239, 242, 242, 244, 244, 248, 248, 253, 253, 261, 261, 266, 266, 268, 268, 276, 276, 282, 282, 288, 288, 292, 292, 295, 295, 299, 299, 302, 302, 315, 315, 316, 316, 324, 324, 334, 334, 334, 334, 336, 336, 346, 346, 353, 353, 359, 359, 365, 365, 369, 369, 377, 377, 380, 380, 389, 389, 393, 393, 394, 394, 413, 413, 421, 421, 423, 423, 424, 424, 454, 454, 455, 455, 463, 463, 463, 463, 475, 475, 495, 495, 523, 523, 528, 528, 541, 541, 542, 542, 567, 567, 580, 580, 607, 607, 608, 608, 690, 690, 695, 695], "q = (1/2, 1/2, 0)": [77, 77, 77, 77, 80, 80, 80, 80, 86, 86, 86, 86, 97, 97, 97, 97, 100, 100, 100, 100, 109, 109, 109, 109, 124, 124, 124, 124, 133, 133, 133, 133, 152, 152, 152, 152, 159, 159, 159, 159, 180, 180, 180, 180, 191, 191, 191, 191, 194, 194, 194, 194, 208, 208, 208, 208, 221, 221, 221, 221, 227, 227, 227, 227, 235, 235, 235, 235, 245, 245, 245, 245, 257, 257, 257, 257, 265, 265, 265, 265, 269, 269, 269, 269, 282, 282, 282, 282, 301, 301, 301, 301, 304, 304, 304, 304, 316, 316, 316, 316, 328, 328, 328, 328, 335, 335, 335, 335, 341, 341, 341, 341, 358, 358, 358, 358, 373, 373, 373, 373, 383, 383, 383, 383, 400, 400, 400, 400, 414, 414, 414, 414, 431, 431, 431, 431, 447, 447, 447, 447, 464, 464, 464, 464, 483, 483, 483, 483, 530, 530, 530, 530, 538, 538, 538, 538, 572, 572, 572, 572, 612, 612, 612, 612, 692, 692, 692, 692], "q = (1/2, 1/2, 1/2)": [78, 78, 78, 78, 82, 82, 82, 82, 90, 90, 90, 90, 96, 96, 96, 96, 104, 104, 104, 104, 110, 110, 110, 110, 120, 120, 120, 120, 133, 133, 133, 133, 150, 150, 150, 150, 158, 158, 158, 158, 178, 178, 178, 178, 192, 192, 192, 192, 198, 198, 198, 198, 206, 206, 206, 206, 222, 222, 222, 222, 229, 229, 229, 229, 236, 236, 236, 236, 244, 244, 244, 244, 248, 248, 248, 248, 264, 264, 264, 264, 273, 273, 273, 273, 283, 283, 283, 283, 291, 291, 291, 291, 305, 305, 305, 305, 319, 319, 319, 319, 328, 328, 328, 328, 335, 335, 335, 335, 346, 346, 346, 346, 360, 360, 360, 360, 380, 380, 380, 380, 382, 382, 382, 382, 392, 392, 392, 392, 418, 418, 418, 418, 424, 424, 424, 424, 455, 455, 455, 455, 463, 463, 463, 463, 484, 484, 484, 484, 530, 530, 530, 530, 537, 537, 537, 537, 576, 576, 576, 576, 606, 606, 606, 606, 693, 693, 693, 693]}, "dispersion_cm-1": {"(ζ, 0, 0)": {"ζ = 0": [0, 0, 0, 69, 70, 71, 73, 78, 79, 86, 87, 88, 89, 89, 90, 90, 93, "…", 642, 693, 696, 703, 707], "ζ = 1/4*": [20, 21, 39, 57, 57, 77, 78, 78, 80, 85, 87, 88, 89, 89, 91, "…", 641, 693, 695, 705, 707], "ζ = 1/2": [39, 39, 40, 40, 72, 72, 77, 77, 82, 82, 85, 85, 90, 90, 91, 91, 94, 94, 99, 99, 104, 104, 111, 111, 112, 112, 114, 114, 122, 122, "…", 598, 598, 625, 625, 639, 639, 694, 694, 707, 707]}, "(0, ζ, 0)": {"ζ = 0": [0, 0, 0, 69, 70, 71, 73, 78, 79, 86, 86, 87, 88, 89, 90, 90, 93, "…", 636, 693, 696, 701, 703], "ζ = 1/4*": [45, 45, 74, 77, 77, 78, 81, 82, 86, 88, 88, 89, 90, 93, 93, 95, "…", 633, 691, 695, 695, 698], "ζ = 1/2": [72, 72, 75, 75, 83, 83, 83, 83, 86, 86, 89, 89, 90, 90, 99, 99, 100, 100, 102, 102, 108, 108, 113, 113, 119, 119, 125, 125, 133, 133, "…", 577, 577, 602, 602, 623, 623, 689, 689, 694, 694]}, "(0, 0, ζ)": {"ζ = 0": [0, 0, 0, 69, 70, 71, 73, 78, 79, 86, 86, 87, 88, 89, 90, 90, 93, "…", 636, 693, 696, 701, 710], "ζ = 1/4*": [25, 26, 51, 65, 68, 74, 74, 77, 80, 80, 84, 85, 86, 88, 90, "…", 635, 693, 695, 704, 709], "ζ = 1/2": [48, 48, 50, 50, 78, 78, 78, 78, 82, 82, 83, 83, 84, 84, 90, 90, 94, 94, 101, 101, 107, 107, 112, 112, 116, 116, 122, 122, 126, 126, "…", 591, 591, 624, 624, 633, 633, 694, 694, 707, 707]}}, "density_of_states": {"bin_width_cm-1": 40, "percent_of_modes": [0, 3, 12, 7, 9, 10, 9, 9, 9, 7, 5, 6, 3, 4, 3, 2, 0, 2]}, "mean_frequency_cm-1": 295, "mean_frequency_by_element_cm-1": {"Ba": 105, "Y": 197, "Fe": 260, "O": 376}, "debye_temperature_of_the_mean_frequency_K": 566, "widest_gap_cm-1": 47, "branch_groups": [{"branches": 164, "range_cm-1": [0, 642], "kinetic_energy_percent": {"O": 56, "Ba": 15, "Y": 15, "Fe": 14}}, {"branches": 4, "range_cm-1": [689, 710], "kinetic_energy_percent": {"O": 93}}], "zero_point_energy_meV_per_atom": 54.9, "vibrational_free_energy_meV_per_atom": {"50 K": 55, "100 K": 53, "200 K": 42, "298 K": 23, "600 K": -75, "1000 K": -261}, "vibrational_entropy_J_per_K_mol_atoms": {"50 K": 1.5, "100 K": 5.7, "200 K": 15.0, "298 K": 22.6, "600 K": 38.2, "1000 K": 50.6}, "isochoric_heat_capacity_J_per_K_mol_atoms": {"50 K": 3.4, "100 K": 9.4, "200 K": 17.2, "298 K": 20.6, "600 K": 23.7, "1000 K": 24.5}, "isochoric_specific_heat_at_298_K_J_per_g_K": 0.417, "mean_on_site_force_constant_N_per_m": {"Ba": 107, "Y": 240, "Fe": 262, "O": 152}, "rms_displacement_along_one_axis_at_298_K_Å": {"Ba": 0.08, "Y": 0.062, "Fe": 0.063, "O": 0.082}, "rms_displacement_along_one_axis_at_0_K_Å": {"Ba": 0.036, "Y": 0.034, "Fe": 0.038, "O": 0.058}, "rms_displacement_by_axis_at_298_K_Å": {"Ba": {"a": 0.083, "b": 0.076, "c": 0.082}, "Y": {"a": 0.064, "b": 0.06, "c": 0.062}, "Fe": {"a": 0.062, "b": 0.065, "c": 0.063}, "O": {"a": 0.083, "b": 0.081, "c": 0.082}}}, "structure": {"cell": {"a": 13.164, "b": 5.701, "c": 10.267}, "sites": [["Ba", "4c", 0.0856, 0.25, 0.1042], ["Ba", "4c", 0.2881, 0.25, 0.8264], ["Y", "4c", 0.0854, 0.25, 0.4856], ["Y", "4c", 0.3569, 0.25, 0.1903], ["Fe", "4c", 0.0309, 0.25, 0.7842], ["Fe", "4c", 0.3101, 0.25, 0.477], ["O", "4c", 0.2094, 0.25, 0.3177], ["O", "4c", 0.4126, 0.25, 0.6162], ["O", "8d", 0.0065, 0.0097, 0.6403], ["O", "8d", 0.1112, 0.0012, 0.8686], ["O", "8d", 0.2179, 0.0092, 0.5577]], "relaxed_in": "r²SCAN+U (U = 2.5 eV on Fe)", "starting_structure": "a measured one from the Crystallography Open Database"}, "ground_state": {"method": "r²SCAN+U", "program": "dft", "energy_above_hull_meV_per_atom": 0, "magnetic_order": "ferrimagnetic"}, "notes_on_the_results": {"notes": ["The zone's boundary is listed only where a wave doubles the cell. The softest mode there has 45% of its kinetic energy on Ba, 22% on Y, 17% on O and 16% on Fe, and moves the atoms mostly along b."]}, "run_times": {"this_property": ["r²SCAN+U single point, 212 runs (spin-polarised): from 36 s (56 atoms, 32 k-points) to 7.2 min (112 atoms, 16 k-points) on 16 vCPUs, summing to 11 h.", "PBEsol+U single point, 2 runs (56 atoms, spin-polarised): 20 s (16 k-points) and 37 s (60 k-points) on 16 vCPUs (Intel Xeon).", "PBEsol+U relaxation (56 atoms, 16 k-points, spin-polarised, 6 steps): 28 s on 16 vCPUs (AMD EPYC).", "PBEsol+U single point with band energies, 3 runs (56 atoms, 60 k-points, spin-polarised): from 58 s (bands at 17 k-points) to 2.1 min (bands at 37 k-points) on 16 vCPUs (Intel Xeon), summing to 4.1 min.", "PBEsol+U DFPT permittivity and Born charges with their ground state (56 atoms, 24 k-points, further k-points of its own for the field's response, spin-polarised): 3.9 min on 16 vCPUs (Intel Xeon).", "phonopy, phonon spectrum and thermal properties from given force constants (56 atoms): 11 s on 4 vCPUs (AMD EPYC).", "phonopy, phonon density of states from given force constants (56 atoms): 4 s on 4 vCPUs (AMD EPYC).", "phonopy, phonon dispersion from given force constants (56 atoms): 3 s on 4 vCPUs (AMD EPYC).", "Together these used 173 vCPU-hours."]}}